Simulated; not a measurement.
{"formula": "W", "space_group": "Pm-3n", "property": "phonon-limited electrical resistivity", "method": {"name": "Harmonic phonons and their coupling to the electrons by linear response in PBEsol, with spin–orbit coupling, and then the Boltzmann equation, whose result our own script scales to the converged plasma energy", "program": "dft", "known_error": "In our tests on 16 heavy metals it gave 0.6 to 1.3 times the measured resistivities, and typically 0.85 times."}, "notes": ["The mesh of phonons stands for a supercell 15 Å wide. The electrons' smearing of 0.4 eV, with which the phonons were calculated, can hide a weak charge-density wave.", "In our tests on 19 superconductors, which were without spin–orbit coupling, λ in PBEsol missed the value inferred from experiment by a factor of 1.4 on average.", "It's in PBEsol since the DFT code's linear response in r²SCAN doesn't take spin–orbit coupling.", "The remaining notes are on the crystal's structure and ground state.", "A real form can lie above another if it is made at high pressure or temperature. DFT can also misrank two forms, as r²SCAN puts rutile above anatase, and hcp Co above bcc."], "caution": "Some of these results are doubtful; see the notes after them.", "values": {"resistivity_300K_microohm_cm": 28, "resistivity_rise_300K_percent_per_K": 0.36, "resistivity_77K_microohm_cm": 4.1, "resistivity_of_8nm_wire_along_best_of_three_axes_300K_microohm_cm": null, "current_weighted_mean_free_path_300K_nm": 8.7, "drude_lifetime_300K_fs": 16, "electronic_thermal_conductivity_by_wiedemann_franz_300K_W_per_m_K": 27, "plasma_energy_eV": 3.3, "root_mean_square_fermi_speed_1e6_m_per_s": 0.45, "states_of_both_spins_at_fermi_level_per_eV_per_atom": 0.34, "electron_phonon_coupling_lambda": 0.27, "transport_electron_phonon_coupling": 0.27, "phonon_energy_below_which_half_of_the_transport_coupling_lies_meV": 17, "phonon_energy_below_which_half_of_the_resistivity_at_77K_lies_meV": 17}, "measured": ["Measured on W (bcc, Im-3m): electron–phonon coupling constant 0.25.", "Measured on W (Im-3m): electron–phonon coupling constant 0.28 (by McMillan's formula).", "Measured on W (Im-3m): electron–phonon coupling constant 0.28 (bulk value).", "Measured on W (Im-3m): plasma energy 6.41 eV (Drude fit by eye to infrared optical constants).", "Measured on W (Im-3m): plasma energy 6.4 eV.", "Measured on W (Im-3m): plasma energy 7 eV (infrared surface-wave interferometry).", "Measured: resistivity 200 μΩ cm (β-W (A15), metastable phase stabilised by small amounts of oxygen)."], "structure": {"cell": {"a": 5.054}, "sites": [["W", "2a", 0, 0, 0], ["W", "6c", 0.25, 0, 0.5]], "relaxed_in": "r²SCAN", "starting_structure": "a calculated one from the Open Quantum Materials Database"}, "ground_state": {"method": "r²SCAN", "program": "dft", "energy_above_hull_meV_per_atom": 111, "magnetic_order": "none"}, "notes_on_the_results": {"notes": ["A separate calculation in r²SCAN, without spin–orbit coupling, gave 13 μΩ cm at 300 K, so either value may be well off.", "The values aren't for the structure given, but for the one to which it relaxes again in PBEsol without spin–orbit coupling, where its volume is 1.3% smaller.", "In μΩ cm, the resistivity is 1207 times the transport coupling, λ_tr, over the square of the plasma energy in eV, times 0.96 for how fully 300 K excites the phonons, and times 0.99 for the rest: the current favours the states that scatter least, and the bands change within kT of the Fermi level. The rise with temperature and the value at 77 K are by Ziman's formula, which at 77 K lay 10 to 80% above the full Boltzmann equation in our tests.", "A square wire 8 nm wide along an edge of the cubic cell would have 52.7 μΩ cm, if its walls scatter every electron diffusely. That isn't converged, so it isn't among the values.", "The mean free path isn't scaled to the converged plasma energy, and its convergence with the mesh for the Fermi surface wasn't checked. With an eighth of the points on the mesh for the Fermi surface, the resistivity comes out 15% lower, and the wire's differs by 35%. That is usually mostly the coarser mesh's own error, and no error bar. The full mesh's density of states is within 3% of the converged one. The phonons' own mesh wasn't refined. The phonons were calculated directly at none of the wavevectors that would double the primitive cell, so an instability there could be missed.", "The remaining notes are on the crystal's structure and ground state.", "The crystal lies 111 meV per atom above another structure of this formula, a measured one (COD 9006486) in space group Im-3m."]}, "run_times": {"this_property": ["PBEsol single point, 2 runs (8 atoms): 3 s (686 k-points) and 4 s (5×5×5 k-mesh) on 4 vCPUs (AMD EPYC).", "PBEsol relaxation (8 atoms, 500 k-points, 5 steps): 4 s on 4 vCPUs (AMD EPYC).", "PBEsol+SOC DFPT electron–phonon coupling with its ground state, Boltzmann resistivity and Eliashberg equations (8 atoms, 6×6×6 k-mesh, 3×3×3 q-mesh, 16×16×16 fine k- and q-mesh): 8.8 h on 60 vCPUs (AMD EPYC).", "Together these used 530 vCPU-hours."]}}